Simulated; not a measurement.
{"formula": "SnH2F4", "space_group": "Cc", "property": "relaxed structure and formation energy", "method": {"name": "r²SCAN+rVV10", "program": "dft", "known_error": "On layered crystals in our tests, it missed measured formation enthalpies by 0.08 eV per atom and volumes by 1.9% on average; but in 131 F-rich crystals, r²SCAN+rVV10, mostly without a U, made every volume smaller than the measured one, by 6% on average. Its competing phases and elements may have used any of our builds. Put on one zero, their energies agreed within 0.13 meV per atom in nine of ten, but about one magnetic run in fifty ended in another state."}, "notes": ["DFT took every step of the relaxation. No distortion of lower symmetry was looked for, except any that an order of spins or orbitals brings, so the crystal may be unstable against one.", "The values with spin–orbit coupling rest on a further run, with no atom moved. All the others leave it out.", "The hull is built from a list of measured and predicted phases of these elements, in the same method. Most of those were relaxed by a learned potential and then loosely by DFT, which in a few left the potential's cell as it was.", "The formation energy leaves out zero-point energy, which matters with so much hydrogen.", "A label such as H1 counts that element's sites, in the structure's order.", "The formation energy is relative to grey Sn, H₂ molecules and F₂ molecules.", "Our list of phases has no other structure of this formula, so none was compared.", "The gap of a halide in r²SCAN+rVV10 is typically 25 to 35% too narrow, by our tests."], "caution": "Some of these results are doubtful; see the notes after them.", "values": {"formation_energy_eV_per_atom": -1.966, "energy_above_hull_meV_per_atom": 44, "cohesive_energy_eV_per_atom": 3.64, "band_gap_eV": 4.86, "gap_is_direct": false, "least_direct_gap_eV": 4.93, "density_g_per_cm3": 3.58, "volume_Å3_per_atom": 13.02, "magnetic_order": "none", "formation_energy_with_spin_orbit_eV_per_atom": -1.961, "band_gap_with_spin_orbit_eV": 4.82, "least_direct_gap_with_spin_orbit_eV": 4.86, "dimensions_of_bonding": 2, "is_polar": true, "nearest_neighbours_Å": {"H–F": 1.03, "Sn–F": 2.08}, "neighbours": {"Sn": "4 F (1 at 2.08, 1 at 2.11 and 2 at 2.37 Å, the nearest two 83° apart) [SnF₄, all to one side, with angles of 77 to 148°]", "H1 and H2": "2 F (1 at 1.03 and 1 at 1.28 to 1.30 Å) (173 to 179° apart)", "F1 and F3": "1 H at 1.28 to 1.30 Å and 1 Sn at 2.08 to 2.11 Å", "F2 and F4": "1 H at 1.03 Å and 1 Sn at 2.37 Å"}, "lowest_mixture_of_other_formulas": [{"formula": "Sn3F8", "space_group": "P2_1/c", "share_of_atoms": 0.524, "formation_energy_eV_per_atom": -2.616, "structure_is_from": "the Materials Project"}, {"formula": "HF", "space_group": "Cmc2_1", "share_of_atoms": 0.381, "formation_energy_eV_per_atom": -1.678, "structure_is_from": "our own calculations"}, {"formula": "H2", "space_group": "I4/mmm", "share_of_atoms": 0.095, "formation_energy_eV_per_atom": -0.004, "structure_is_from": "the Materials Project"}], "energy_above_that_mixture_meV_per_atom": 44, "lower_form_from_a_second_start": {"space_group": "Cc", "cell": {"a": 4.949, "b": 16.009, "c": 4.973, "beta": 118.51}, "sites": [["Sn", "4a", 0, 0.1256, 0], ["H", "4a", 0.1136, 0.4524, 0.755], ["H", "4a", 0.5321, 0.2462, 0.9862], ["F", "4a", 0.1544, 0.1935, 0.4046], ["F", "4a", 0.3367, 0.4566, 0.7639], ["F", "4a", 0.3758, -0.0479, 0.7634], ["F", "4a", 0.4793, 0.1956, 0.0768]]}}, "structure": {"cell": {"a": 5.197, "b": 10.201, "c": 7.037, "beta": 102.17}, "sites": [["Sn", "4a", 0, 0.1407, 0], ["H", "4a", 0.0185, 0.4541, 0.6941], ["H", "4a", 0.4179, 0.2586, 0.8759], ["F", "4a", -0.0275, 0.2778, 0.2142], ["F", "4a", 0.2078, 0.4597, 0.6721], ["F", "4a", 0.2811, -0.0547, 0.7248], ["F", "4a", 0.3714, 0.2766, 0.0083]], "relaxed_in": "r²SCAN+rVV10", "before_relaxation": {"source": "a calculated one from the Alexandria database", "space_group": "Cc", "cell": {"a": 5.505, "b": 10.734, "c": 6.955, "beta": 105.51}, "sites": [["Sn", "4a", 0, 0.1295, 0], ["H", "4a", 0.016, 0.4844, 0.6638], ["H", "4a", 0.4416, 0.2717, 0.9124], ["F", "4a", 0.0673, 0.2237, 0.2886], ["F", "4a", 0.2112, 0.4724, 0.6734], ["F", "4a", 0.2868, 0.0003, 0.6604], ["F", "4a", 0.3477, 0.2623, 0.0277]]}}, "notes_on_the_results": {"notes": ["The crystal's relaxation moved far from the starting structure.", "The strongest bonds, judged by their lengths, form layers, and the shortest contact between those is H–F at 2.75 Å. Between atoms other than H it is F–F at 2.98 Å.", "Started from a learned potential's guess instead, DFT relaxes the crystal into another form, with space group Cc and 12.37 Å³ per atom, which is 24 meV per atom lower, and which the energy above the hull doesn't count.", "Neighbours in that form: Sn has 4 F at 2.08 to 2.48 Å [SnF₄, all to one side, with angles of 71 to 139°; 1 more F at 2.91 Å]. H1 has 2 F at 1.09 and 1.20 Å (175° apart). H2 has 2 F at 1.02 and 1.30 Å (169° apart). F1 and F3 have 1 H at 1.20 to 1.30 Å and 1 Sn at 2.08 to 2.10 Å. F2 and F4 have 1 H at 1.02 to 1.09 Å and 1 Sn at 2.26 to 2.48 Å.", "In that form the strongest bonds, judged by their lengths, form layers, and the shortest contact between those is H–F at 2.64 Å. Between atoms other than H it is F–F at 2.85 Å.", "The other values and the later notes are of the crystal, and not of that form.", "No moments survive from a start with parallel spins.", "The band gap is indirect, from a point near k = (0.42, 0, −0.22) to the zone-boundary point k = (0.5, 0.5, 0). The least direct gap lies at a point near k = (0.47, 0.28, −0.18). Here k is in the reciprocal axes of the conventional cell."]}, "run_times": {"relaxation_and_ground_state": ["The learned potential PET-MAD, first guess at the structure, which DFT may not use (14 atoms): 17 s on 4 vCPUs (Intel Xeon).", "r²SCAN+rVV10 single point, 3 runs (14 atoms): from 9 s (40 k-points) to 34 s (60 k-points, spin-polarised) on 4 vCPUs (Intel Xeon), summing to 61 s.", "r²SCAN+rVV10 relaxation, 7 runs (14 atoms): from 6 s (60 k-points, 2 steps) to 22 s (60 k-points, 15 steps) on 16 vCPUs (Intel Xeon), summing to 1.7 min.", "r²SCAN+rVV10 single point with band energies, 2 runs (14 atoms, 60 k-points): 6 s (bands at 128 k-points) and 13 s (bands at 63 k-points) on 16 vCPUs.", "r²SCAN+rVV10+SOC single point with band energies (14 atoms, 40 k-points, bands at 13 k-points): 5 s on 16 vCPUs (AMD EPYC).", "Together these used 39 vCPU-minutes."]}}